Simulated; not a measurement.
{"fragment": "Al(N(CH3)2)I2", "formula": "AlC2H6NI2", "face": "D0₂₃-ZrAl₃(110)", "about": "Part of a network of reactions for the thermal atomic layer deposition of ZrAl3 on itself. The slab was cut from the crystal at rev-vdW-DF2's lattice (a = 4.007, c = 17.296 Å), and is 8.6 Å thick, with its lowest 57% of atoms held and Al outermost. In rev-vdW-DF2 it had the lowest surface energy of 26 endings of 5 low-index faces that aren't polar, each in its smallest cell, at chemical potentials midway between those of the film's equilibria with its two neighbouring solids. In rev-vdW-DF2's tests of this slab with Cl, CO and an adatom, a finer k-mesh than the energies' moved an energy of adsorption by up to 0.03 eV (1.9%), a wider cell (where the site was the same) by 0.01 eV (0.7%), and more held layers by 0.05 eV (3.6%), where the percentages are of those energies' mean size. The film is taken to be this form of the crystal, though it may grow in another, or be amorphous.", "method": "Plane-wave PAW DFT. rev-vdW-DF2 made the structures and vibrations, from starts that learned potentials proposed, and r²SCAN+rVV10, optB88-vdW and RPBE are single points on those structures. optB88-vdW is close kin to rev-vdW-DF2, so their agreement shows little, and RPBE has no dispersion, so it binds large fragments too weakly. A star marks what is adsorbed. Each fragment is alone in its cell on a clean face, where a film that grows is crowded and rough. Energies are electronic, with no zero-point energy unless they say so. The slab is Al66Zr18, with its lowest 48 atoms held, in a cell of 1.47 nm² by 25 Å, with a dipole correction. Its k-mesh is 2×2 shifted for structures and 3×3 shifted for energies, which are extrapolated from a Gaussian smearing of 0.2 eV. Each energy had a search for lower electronic states. rev-vdW-DF2's also tested for a magnet, and the other methods have spin only where it found one. Free molecules and solids were relaxed in rev-vdW-DF2 too, in cells and meshes of their own, and each method has one cutoff for them and the slab. Atoms count as bonded within 1.22 times the sum of their covalent radii plus 0.1 Å, and hollows of different stacking aren't told apart. Wavenumbers are with the slab held still, so by the reduced mass the stretch of a bond to one of its atoms is too low, by up to about half where that atom is much the lighter.", "search": "The learned potential PET-MAD relaxed 112 starts, which were made by docking it at random sites. It then tried 96 changes to the lowest. Another learned potential relaxed 144 more starts. DFT relaxed 5 of the proposed structures.", "known_errors": ["Against 9 binding energies of H, O and small molecules on Ru, Rh and Ir, derived from measurements, the mean absolute error was 0.33 eV (29% of the mean size) in rev-vdW-DF2, 0.49 (43%) in r²SCAN+rVV10, 0.33 (29%) in optB88-vdW and 0.29 (25%) in RPBE. In rev-vdW-DF2, all of them were too strong. RPBE's error is mostly that of NH₃ and two alkanes, which it binds too weakly or not at all. In rev-vdW-DF2, 7 differences between them of over 0.2 eV (0.61 on average) were 25% off, and 100% had the right sign. So rev-vdW-DF2 missed our pass mark (0.2 eV and 25%, with differences under 50% off and 85% right in sign). Trends between faces are barely tested. No measured case had a halogen, a precursor or a large ligand, or was on Mo or a compound.", "In all 26 whole reactions that were checked against tabulated enthalpies (of metal halides, carbonyls and RuO₄), all four methods put the way from the gaseous precursor to the film too far uphill, by a mean 1.6 to 1.9 eV a molecule (47% to 57% of the mean size). Their spread doesn't show this error, and how it's shared among the steps is unknown.", "A random 75 early fragments were searched again, about three times as hard and from another seed. In rev-vdW-DF2 that found a state over 0.1 eV lower (3% of a mean formation energy) in 6 of them, by at most 0.8 eV. The larger ones among them had had about 50 to 65 starts on PET-MAD, where later ones have 112."], "first_starts_that_became_something_else_on_PET-MAD": {"Al(N(CH3)2)I* + I*": 29, "Al(N(CH3)2)* + 2 I*": 2}, "adsorption_energy_eV": {"reaction": "Al(N(CH3)2)I2(g) → Al(N(CH3)2)I2*", "rev-vdW-DF2": -2.84, "r²SCAN+rVV10": -2.97, "optB88-vdW": -2.81, "RPBE": -1.51, "range": "1.46 eV, 58% of their mean size (0.16 eV without RPBE)", "signs": "agree"}, "formation_energy_eV": {"reaction": "Al(solid) + 2 CH4(g) + NH3(g) + 2 HI(g) → Al(N(CH3)2)I2* + 3.5 H2(g)", "rev-vdW-DF2": -3.17, "r²SCAN+rVV10": -3.14, "optB88-vdW": -3.4, "RPBE": -1.31, "range": "2.09 eV, 76% of their mean size (0.26 eV without RPBE)", "signs": "agree"}, "desorption": {"about": "Whole, by detailed balance with an ideal gas, assuming that every collision sticks with no barrier, on 15 sites a nm². It may react sooner. The adsorbate's atoms vibrate harmonically on a rigid slab, with imaginary modes and those under 50 cm⁻¹ raised to that, which understates the entropy of what is loosely bound.", "°C": [200, 300, 400], "rev-vdW-DF2_zero_point_change_on_adsorbing_eV": 0.02, "free_energy_of_adsorption_at_10_Pa_eV": {"rev-vdW-DF2": [-1.36, -1.06, -0.76], "r²SCAN+rVV10": [-1.48, -1.18, -0.89], "optB88-vdW": [-1.32, -1.02, -0.73], "RPBE": [-0.02, 0.28, 0.57]}, "log10_rate_constant_per_s": {"rev-vdW-DF2": [-10.8, -5.7, -2.2], "r²SCAN+rVV10": [-12.1, -6.8, -3.1], "optB88-vdW": [-10.4, -5.4, -1.9], "RPBE": [3.4, 6.0, 7.9], "range": [15.5, 12.8, 11.0], "range_without_RPBE": [1.7, 1.4, 1.2]}}, "in_rev-vdW-DF2": {"bonded": "Al to 3 Al and 1 Zr; N to 1 Al; I to 1 Al (×2)", "bonds_to_the_slab_Å": {"Al1–Al(s)": [2.75, 2.86, 3.17], "Al1–Zr(s)": [2.85], "N6–Al(s)": [2.02], "I11–Al(s)": [3.02], "I12–Al(s)": [3.0]}, "own_bonds_Å": {"Al1–N6": 2.0, "C2–N6": 1.48, "N6–C7": 1.48, "Al1–I11": 2.69, "Al1–I12": 2.74}, "bader_charge_e": -1.13, "bader_charges_e": {"Al1": 1.16, "C2": 0.29, "N6": -1.51, "C7": 0.29, "I11": -0.7, "I12": -0.69}, "work_function_eV": {"clean": 4.21, "with_it": 4.13}, "d_band_centre_of_the_bonded_atoms_when_clean_eV": 1.24, "largest_move_of_a_slab_atom_Å": 0.13, "wavenumbers_cm-1": "18 35 42 56 65 86 99 149 177 203 221 261 274 302 310 335 437 490 886 1017 1071 1092 1132 1204 1386 1412 1414 1431 1436 1449 2872 2902 2946 2964 2994 3026", "structure_Å": "Al1 0.00 0.00 1.38; C2 2.43 -1.01 2.95; H3 3.53 -0.90 3.02; H4 1.99 -0.90 3.95; H5 2.21 -2.02 2.57; N6 1.89 0.02 2.02; C7 2.31 1.34 2.53; H8 1.91 1.52 3.54; H9 3.42 1.41 2.57; H10 1.95 2.15 1.87; I11 -1.23 2.01 2.69; I12 -0.87 -2.23 2.71; Zr(s) -0.12 0.03 -1.47; Al(s) 2.40 -0.39 0.11; Al(s) 0.35 -2.46 -0.03; Al(s) -0.73 2.64 -0.21"}, "doubts": ["Some of these results are doubtful; see the notes after them."], "notes_on_the_results": {"doubts": ["In DFT 3 of its 5 starts didn't stay whole, and the lowest of those became Al(N(CH3)2)I* + I*, so this minimum may be a high and short-lived one, whose energy is no guide to how strongly the face binds it."]}, "run_times": ["a search for a fragment's poses with the learned potential PET-MAD (96 atoms): 684 s on 16 vCPUs (AMD EPYC).", "relaxations with a learned potential, and not DFT (96 atoms): 11 s on one shared H100.", "rev-vdW-DF2 relaxation of a slab, 6 runs (84 to 96 atoms): 34 to 831 s each on 16 vCPUs (AMD EPYC, Intel Xeon).", "rev-vdW-DF2 single point on a slab, with a search for lower electronic states, 3 runs (84 to 96 atoms): 63 to 1,988 s each on 16 vCPUs (AMD EPYC, Intel Xeon).", "r²SCAN+rVV10 single point on a slab, with a search for lower electronic states, 2 runs (84 to 96 atoms): 99 to 141 s each on 16 vCPUs (AMD EPYC, Intel Xeon).", "optB88-vdW single point on a slab, with a search for lower electronic states, 2 runs (84 to 96 atoms): 56 to 95 s each on 16 vCPUs (AMD EPYC, Intel Xeon).", "RPBE single point on a slab, with a search for lower electronic states, 2 runs (84 to 96 atoms): 31 to 135 s each on 16 vCPUs (AMD EPYC).", "rev-vdW-DF2 force constants of an adsorbate by finite differences in the DFT code, 2 runs (96 atoms): 689 to 755 s each on 16 vCPUs (Intel Xeon)."]}